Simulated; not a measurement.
{"formula": "Na4Pm3YS8", "space_group": "R-3m", "property": "refractive index and optical absorption", "method": {"name": "r²SCAN by independent particles, moved to HSE06's gap, without excitons, local fields, phonons or spin–orbit coupling", "program": "our DFT code", "known_error": "We have no test with 4f electrons held in the core, and in our tests on 54 other crystals with direct gaps over 1.2 eV, it missed the refractive index measured below the gap by 3% on average."}, "notes": ["The 4f electrons of Pm are held in the core, so every transition from or to them is missing, and the real crystal can absorb light below these onsets.", "The onsets share the error of HSE06's gap. In our tests on six semiconductors with 4f electrons in the core, HSE06's gap was narrower than the measured one, mostly an edge of absorption, by 0.35 eV on average and by up to 0.6.", "The remaining notes are on the crystal's structure and ground state.", "Pm is calculated as trivalent, with its 4f electrons held in the core, so their moment and levels are left out. Its PAW file is pslibrary's, regenerated with an added f projector that was set by agreement with VASP.", "The gap in r²SCAN is usually too narrow, but the 4f levels that are left out, above all Pr's and Tb's, can really lie inside a wide gap, and make the real one narrower still."], "values": {"refractive_index_at_long_wavelengths": 2.23, "electronic_permittivity": 4.98, "refractive_index_at_589_nm": 2.35, "refractive_index_at_589_nm_by_polarisation": {"across c": 2.4, "along c": 2.25}, "birefringence_at_long_wavelengths": 0.12, "birefringence_at_589_nm": 0.148, "abbe_number": 14, "onset_of_direct_absorption_at_1_per_μm_eV": 3.74, "onset_above_band_gap_eV": 0.64, "onset_of_direct_absorption_at_10_per_μm_eV": 3.84, "direct_absorption_at_589_nm_per_μm": 0, "efficiency_of_an_ideal_solar_cell_0.5_μm_thick_by_direct_absorption_percent": 0.6}, "structure": {"cell": {"a": 8.127, "c": 19.91}, "sites": [["Na", "3a", 0, 0, 0], ["Na", "9e", 0.5, 0, 0], ["Pm", "9d", 0.5, 0, 0.5], ["Y", "3b", 0, 0, 0.5], ["S", "6c", 0, 0, 0.245], ["S", "18h", 0.1637, 0.8363, 0.5773]], "relaxed_in": "r²SCAN", "starting_structure": "a calculated one from the Alexandria database"}, "ground_state": {"method": "r²SCAN", "program": "our DFT code", "energy_above_hull_meV_per_atom": 3, "magnetic_order_without_4f_moments": "none"}, "notes_on_the_results": {"notes": ["Every transition is moved up by 0.54 eV, which makes the least direct gap 3.10 eV, as in HSE06. That is also its band gap. The calculated cell is nearly 4 copies of a smaller one, whose bands it folds together, so the least direct gap here may be an indirect gap of that smaller cell.", "The transition across r²SCAN's least direct gap, at Γ in this cell's folded zone, is forbidden or nearly so: its Kane energy 2|p|²/m is under 0.01 eV. The first transition at that point whose mean Kane energy is 1 eV or more lies 0.67 eV higher.", "Direct absorption that is under 1 per μm, but can still matter in a thick piece, begins at the least direct gap of 3.10 eV.", "The polarisations' onsets lie close together: their spread, from where one reaches 1 per μm to where all do, is 0.02 eV.", "Up to 10 eV, the mean ε₂, smoothed by 0.1 eV, has peaks of 8.0 at 4.5 eV and 9.8 at 7.0 eV.", "Sunlight (AM1.5G) offers 1.3 mA/cm² above the band gap of 3.10 eV, of which a film 500 nm thick on a mirror, with no reflection at its front, absorbs 0.3. With only the radiative loss of a perfect absorber with that gap, a film's efficiency would be 0.6%."]}, "run_times": {"this_property": ["Our DFT code, HSE06 single point with band energies (16 atoms, 3×3×3 k-mesh, bands at 3 k-points): 86 s on 16 vCPUs (Intel Xeon).", "Our DFT code, r²SCAN single point with independent-particle optics (16 atoms, 4×4×4 k-mesh, 155 bands, k·p interpolation between the k-points): 1.7 min on 4 vCPUs (Intel Xeon).", "Our DFT code, r²SCAN single point with independent-particle optics (16 atoms, 4×4×4 k-mesh, 1 k-point for the optics, 52 empty bands): 25 s on 4 vCPUs (Intel Xeon).", "Together these used 31 vCPU-minutes."]}}